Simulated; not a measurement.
{"formula": "Ca4SeS3", "space_group": "P2/c", "property": "band gap", "method": {"name": "HSE06, without phonons or spin–orbit coupling, but for the values that name the coupling", "program": "dft", "known_error": "In our tests on 150 semiconductors to which it gave 1 to 4 eV, HSE06 missed the measured gap by 0.3 eV on average, and was up to about 1 eV too narrow in ionic ones."}, "notes": ["In our tests on 16 gaps under 4 eV, HSE06 with the coupling was 0.2 eV narrower than measured on average, and it can be 1 eV narrower in an ionic crystal."], "structure": {"cell": {"a": 7.05, "b": 8.143, "c": 7.049, "beta": 109.48}, "sites": [["Ca", "4g", 0.2513, 0.121, 0.0043], ["Ca", "4g", 0.2573, 0.3709, 0.4987], ["Se", "2e", 0, 0.6257, 0.25], ["S", "2e", 0, 0.1239, 0.25], ["S", "2f", 0.5, 0.3738, 0.25], ["S", "2f", 0.5, 0.8761, 0.25]], "relaxed_in": "r²SCAN", "starting_structure": "a calculated one from the Alexandria database"}, "values": {"band_gap_eV": 3.25, "gap_type": "direct", "valence_top_at": "Γ", "conduction_bottom_at": "Γ", "least_direct_gap_eV": 3.25, "band_gap_with_spin_orbit_eV": 3.19}, "ground_state": {"method": "r²SCAN", "program": "dft", "energy_above_hull_meV_per_atom": 7, "band_gap_eV": 2.68, "magnetic_order": "none"}, "notes_on_the_results": {"notes": ["The gap with spin–orbit coupling is HSE06's, less the 0.06 eV that the coupling takes from the gap in r²SCAN on this structure."]}, "run_times": {"this_property": ["HSE06 single point with band energies (16 atoms, 36 k-points, bands at 1 k-point): 41 s on 16 vCPUs (AMD EPYC).", "r²SCAN+SOC single point with band energies (16 atoms, 36 k-points, with a search for the band edges over many further k-points): 26 s on 16 vCPUs (AMD EPYC).", "Together these used 18 vCPU-minutes.", "Of these, the runs added for a study of the band edges with spin–orbit coupling (methods run: r²SCAN+SOC) used 6.9 vCPU-minutes.", "A calculation may also rest on runs that weren't added for it."]}}